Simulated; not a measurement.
{"formula": "Cs4Mn3SnCl12", "space_group": "Im-3m", "property": "relaxed structure and formation energy", "method": {"name": "r²SCAN+U+rVV10 (U = 1.7 eV on Mn)", "program": "dft", "known_error": "On oxides and halides with a U in our tests, it missed measured formation enthalpies by 0.03 eV per atom and volumes by 2% on average. Its competing phases and elements may have used any of our builds. Put on one zero, their energies agreed within 0.13 meV per atom in nine of ten, but about one magnetic run in fifty ended in another state."}, "notes": ["A learned potential took the relaxation's first steps, and DFT finished it. No distortion of lower symmetry was looked for, except any that an order of spins or orbitals brings, so the crystal may be unstable against one.", "The values with spin–orbit coupling rest on a further run, with no atom moved and the spins started along c. All the others leave it out.", "The hull is built from a list of measured and predicted phases of these elements, in the same method. Most of those were relaxed by a learned potential and then loosely by DFT, which in a few left the potential's cell as it was.", "The energies of the metals with a U, and of O₂, F₂ and Cl₂, each have a shift that is fitted to measured formation enthalpies.", "A label such as Cl1 counts that element's sites, in the structure's order.", "The formation energy is relative to bcc Cs, Mn's fitted energy, grey Sn and Cl₂'s fitted energy.", "Our list of phases has no other structure of this formula, so none was compared.", "In our tests on five chlorides and bromides, the gap in r²SCAN with a U was up to 1.5 eV too narrow.", "With spin–orbit coupling a gap in r²SCAN+U+rVV10 is usually too narrow, so it needn't be nearer the real one than the gap without.", "r²SCAN+U+rVV10 can choose the wrong magnetic order, or give one to a crystal that really has none."], "caution": "Some of these results are doubtful; see the notes after them.", "values": {"formation_energy_eV_per_atom": -1.885, "energy_above_hull_meV_per_atom": 15, "band_gap_eV": 3.17, "density_g_per_cm3": 3.66, "volume_Å3_per_atom": 28.12, "magnetic_order": "antiferromagnetic", "kind_of_order_is_decided_in_this_method": true, "net_moment_μB_per_formula_unit": 0.0, "formation_energy_with_spin_orbit_eV_per_atom": -1.883, "band_gap_with_spin_orbit_eV": 3.04, "dimensions_of_bonding": 3, "is_polar": false, "nearest_neighbours_Å": {"Mn–Cl": 2.46, "Sn–Cl": 2.74, "Cs–Cl": 3.68}, "neighbours": {"Cs": "12 Cl at 3.68 Å [CsCl₁₂ cuboctahedron]", "Mn": "6 Cl (2 at 2.46 and 4 at 2.60 Å) [MnCl₆ octahedron]", "Sn": "6 Cl at 2.74 Å [SnCl₆ octahedron]", "Cl1": "2 Mn at 2.60 Å (180° apart) and 4 Cs at 3.68 Å", "Cl2": "1 Mn at 2.46 Å, 1 Sn at 2.74 Å (Mn–Cl–Sn 180°) and 4 Cs at 3.68 Å"}, "lowest_mixture_of_other_formulas": [{"formula": "CsMnCl3", "space_group": "R-3m", "share_of_atoms": 0.75, "formation_energy_eV_per_atom": -1.982, "structure_is_from": "the Materials Project"}, {"formula": "CsSnCl3", "space_group": "P2_1/c", "share_of_atoms": 0.25, "formation_energy_eV_per_atom": -1.657, "structure_is_from": "the Materials Project"}], "energy_above_that_mixture_meV_per_atom": 15}, "structure": {"cell": {"a": 10.399}, "sites": [["Cs", "8c", 0.25, 0.25, 0.25], ["Mn", "6b", 0, 0.5, 0.5], ["Sn", "2a", 0, 0, 0], ["Cl", "12d", 0.25, 0, 0.5], ["Cl", "12e", 0.2638, 0, 0]], "relaxed_in": "r²SCAN+U+rVV10 (U = 1.7 eV on Mn)", "before_relaxation": {"source": "a calculated one from the Alexandria database", "space_group": "Im-3m", "cell": {"a": 10.54}, "sites": [["Cs", "8c", 0.25, 0.25, 0.25], ["Mn", "6b", 0, 0.5, 0.5], ["Sn", "2a", 0, 0, 0], ["Cl", "12d", 0.25, 0, 0.5], ["Cl", "12e", 0.2657, 0, 0]]}}, "notes_on_the_results": {"notes": ["Through its 6 Cl, Mn shares corners with 4 Mn (Mn–Cl–Mn 180°) and 2 Sn. Through its 6 Cl, Sn shares corners with 6 Mn. That count leaves out Cs.", "Occupations of the d shells' natural orbitals, out of 1 for each spin, with U = 1.7 eV on Mn: Mn, majority 1.00 × 3, 0.99 × 2 and minority 0.10, 0.08, 0.03 × 2, 0.02.", "Whether the band gap is direct is left open, since the calculated cell, of 40 atoms, is nearly 8 copies of a smaller one, whose bands it folds together.", "Its band edges weren't searched for again with spin–orbit coupling, so its gap with that may be too wide."]}, "run_times": {"relaxation_and_ground_state": ["The learned potential PET-OMat, first guess at the structure, which DFT may not use (20 atoms): 10 s on 4 vCPUs (AMD EPYC).", "r²SCAN+U+rVV10 single point, 4 runs (20 atoms, spin-polarised): from 20 s (3×3×3 k-mesh, light settings) to 46 s (3×3×3 k-mesh) on 4 vCPUs (Intel Xeon), summing to 2.0 min.", "r²SCAN+U+rVV10 single point, 4 runs (spin-polarised): from 14 s (20 atoms, 4×4×4 k-mesh) to 16 s (40 atoms, 32 k-points) on 16 vCPUs (Intel Xeon), summing to 62 s.", "r²SCAN+U+rVV10 relaxation (20 atoms, 3×3×3 k-mesh, spin-polarised, 5 steps): 20 s on 16 vCPUs (Intel Xeon).", "r²SCAN+U+rVV10 single point with band energies, 3 runs (40 atoms, spin-polarised): from 28 s (2×2×2 k-mesh, bands at 9 k-points) to 47 s (32 k-points, bands at 13 k-points) on 16 vCPUs (Intel Xeon), summing to 1.9 min.", "r²SCAN+U+rVV10+SOC single point with band energies (40 atoms, 2×2×2 k-mesh, bands at 9 k-points): 2.0 min on 16 vCPUs (Intel Xeon).", "Together these used 93 vCPU-minutes."]}}